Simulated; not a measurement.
{"formula": "Cu3ZnF7", "space_group": "R3m", "property": "magnetic ground state among collinear orders", "method": {"name": "r²SCAN+U (U = 3 eV on Cu)", "program": "dft", "known_error": "It can choose the wrong order, or give one to a crystal that really has none, and on three antiferromagnets of divalent Cu in our tests, r²SCAN with a U made the strongest coupling 1.3 to 1.9 times the measured one. Its competing phases and elements may have used any of our builds. Put on one zero, their energies agreed within 0.13 meV per atom in nine of ten, but about one magnetic run in fifty ended in another state."}, "notes": ["The moments are spins alone, and a site's is that within a sphere whose radius is about 0.4 of its atom's shortest bond.", "A label such as F1 counts that element's sites, in the structure's order."], "caution": "Some of these results are doubtful; see the notes after them.", "structure": {"cell": {"a": 8.625, "c": 7.128}, "sites": [["Cu", "9b", 0.124, 0.876, 0], ["Zn", "3a", 0, 0, 0.5758], ["F", "3a", 0, 0, 0.8598], ["F", "9b", 0.2105, 0.7895, 0.1972], ["F", "9b", 0.2025, 0.7975, 0.7752]], "relaxed_in": "r²SCAN+U (U = 3 eV on Cu)", "starting_structure": "a calculated one from the Alexandria database"}, "values": {"magnetic_order": "ferromagnetic", "kind_of_order_is_decided_in_this_method": false, "net_moment_μB_per_formula_unit": 2.0, "magnetisation_T": 0.15, "site_moments_μB": {"Cu": 0.55, "F1": 0.07, "F2": 0.04, "F3": 0.04}, "spin_polarisation_at_fermi_level_percent": -100, "whole_band_gap_of_the_insulating_spin_eV": 3.57, "list_of_orders": [{"order": "parallel spins", "energy_meV_per_magnetic_atom": 0}, {"order": "spins opposed in none of the Cu–Cu pairs at 3.21 Å, 1/3 at 3.61 Å and 2/3 at 5.42 Å", "energy_meV_per_magnetic_atom": 2.7}, {"order": "spins opposed in none of the Cu–Cu pairs at 3.21 Å, all at 3.61 Å and none at 5.42 Å", "energy_meV_per_magnetic_atom": 4.3}, {"order": "spins opposed in 1/3 of the Cu–Cu pairs at 3.21 Å, 1/3 at 3.61 Å and 2/3 at 5.42 Å", "energy_meV_per_magnetic_atom": 14.0}]}, "ground_state": {"method": "r²SCAN+U", "program": "dft", "energy_above_hull_meV_per_atom": 172}, "notes_on_the_results": {"notes": ["By their coarse meshes of k-points, the list's energies can be several meV off.", "The polarisation is averaged over about 0.1 eV, and is negative since it favours the minority spin.", "The lowest calculated mixture of competing phases rests on the fitted energy of Cu, with which that metal's compounds are usually off by 0.1 eV for each of its atoms, and seldom by over 0.3. Alloys and other metal-rich compounds of Cu are left out in r²SCAN+U, and one of them might lower the mixture.", "The magnetic order is undecided, since the lowest states are too close to rank with confidence. One of them has opposed spins and no net moment, and the values are for another.", "This is the lowest state found from ten collinear starts. The list's distances and energies, per Cu, are from rougher runs with fewer k-points, on the structure relaxed from parallel spins. With the full k-points, and relaxed only where that promised a gain, the best other state lies 2.7 meV per Cu higher. The list leaves out further states, from +24 up.", "The electrons with a U may settle in several states, and this is the lowest that a search found in this cell.", "The ground state's Fermi level lies about 0.3 eV above a gap of about 1.5 eV, with 1 electron between them for every 11 atoms. It is a half-metal, with its gap in the majority spin.", "The crystal comes out as a metal with its U, which suits insulators: a U favours moments, and an order of charges or orbitals that would open a gap can be missed."]}}